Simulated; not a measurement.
{"formula": "Pd", "space_group": "P6_3/mmc", "property": "Bader charges", "method": {"name": "r²SCAN, with Bader's analysis of the density", "program": "our DFT code", "known_error": "In our tests on over 100 crystals, our DFT code's and VASP's mean charges of an element differed by 0.01 e in the median, and by about 0.3 e at most, in perchlorates, where our DFT code's match a calculation with all the electrons."}, "notes": ["A Bader charge is not an oxidation state: in a salt it's usually smaller, and in an alloy it also counts how the atoms share the space.", "Our own script averages the atoms' charges, and gives any maximum of the density on a bond between two like atoms of a non-metal or metalloid to those atoms.", "Electrons between the atoms, as in an electride, count as an atom's unless the density has a maximum there."], "caution": "The crystal's structure or ground state is in some doubt; see the notes after the results.", "structure": {"cell": {"a": 2.749, "c": 4.594}, "sites": [["Pd", "2c", "1/3", "2/3", 0.25]], "relaxed_in": "r²SCAN", "starting_structure": "a calculated one from the Alexandria database"}, "values": {"mean_charges_e": {"Pd": 0.0}, "mean_basin_volumes_Å3": {"Pd": 15.0}}, "ground_state": {"method": "r²SCAN", "program": "our DFT code", "energy_above_hull_meV_per_atom": 33, "magnetic_order": "ferromagnetic"}, "notes_on_the_results": {"notes": ["The remaining notes are on the crystal's structure and ground state.", "Another structure of this formula, a measured one (COD 9008478) in space group Fm-3m, lies 33 meV per atom below the crystal.", "DFT often gives a metal weak moments that the real one lacks, so this one's may not be real."]}, "run_times": {"this_property": ["Our DFT code, r²SCAN single point with Bader charges (2 atoms, 8,640 k-points, spin-polarised): 26 s on 4 vCPUs (AMD EPYC)."]}}